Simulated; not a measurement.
{"formula": "HfO2", "space_group": "Pca2_1", "property": "point defect", "of": {"defect": "interstitial Fe"}, "method": {"name": "HSE06 supercell at one k-point, with the atoms relaxed from where r²SCAN left them after a search in PBEsol, and corrected for its size, with r²SCAN's changes of energy in a larger supercell of 192 atoms", "program": "VASP 6.6.1, with our DFT code for the band gap and the permittivities, and pydefect 0.10.1 for the correction", "known_error": "Twelve levels of V to Ni in five semiconductors, none an oxide or halide, lay 0.2 eV too near the valence band on average and up to 0.75; those tests had no larger supercell and no relaxation in the hybrid. This method failed a later check on impurities of many sorts, though it would have passed without the cases in Ge. It missed 11 of 52 measured levels, and we allowed at most a fifth. With each missed one put at a band edge, it was off by 17% of the gap on average, and a guess of mid-gap by 24%. That leaves out 54 more, which it hadn't settled or hadn't been run for. Of the 33 in hosts other than Ge it missed 2, and was off by 9%, against that guess's 24%."}, "notes": ["Charges from +4 to −2 were calculated, in a supercell of 96 atoms whose images lie 10.5 Å apart. There, at one mean-value k-point, away from Γ, VASP relaxed 48 defect structures with PBEsol, and then, with r²SCAN, the best at each charge that the defect held. A relaxation stops, often at its first step in the second functional, once it is predicted to gain under 4 meV more in the first or 8 meV in the second, and that gain is counted. One that runs out of steps may have up to 50 meV left. The size correction (after Kumagai and Oba) uses a static permittivity of 19 to 24 by axis.", "VASP then relaxed the perfect cell and seven of the defect's structures in HSE06, on the same lattice. The perfect cell's atoms moved by up to 0.01 Å, which gained 0.02 eV, and the defect's structures were given the same moves beforehand. The valence-band top is the perfect cell's highest level, moved by r²SCAN's step from its k-point to the true top, and the gap of 6.1 eV is HSE06's by our DFT code. These values leave out spin–orbit coupling, which narrows the ground state's gap by 0.05 eV.", "Only its likeliest places were calculated, so a lower one may have been missed.", "The remaining notes are on the crystal's structure and ground state.", "The gap in r²SCAN is typically 20 to 30% too narrow, by our tests."], "caution": "Some of these results are doubtful; see the notes after them.", "values": {"stable_charges": null, "transition_levels": null}, "structure": {"cell": {"a": 5.247, "b": 5.031, "c": 5.06}, "sites": [["Hf", "4a", 0.0325, 0.233, 0], ["O", "4a", 0.133, 0.43, 0.3602], ["O", "4a", 0.2321, 0.9611, 0.7499]], "relaxed_in": "r²SCAN", "starting_structure": "a calculated one from the Materials Project"}, "ground_state": {"method": "r²SCAN", "program": "our DFT code", "energy_above_hull_meV_per_atom": 20, "magnetic_order": "none"}, "notes_on_the_results": {"notes": ["With r²SCAN, VASP also relaxed the states that are stable or nearly so in a larger supercell, of 192 atoms whose images lie 14.3 Å apart, and corrected them likewise. That changed their energies by +0.51 eV at +4, +0.29 eV at +3, +0.18 eV at +2, −0.01 eV at +1, −0.01 eV at 0, −0.02 eV at −1 and −0.03 eV at −2. HSE06 wasn't run in that cell, and its energies at those charges are given the same changes. A still larger cell might move a level by up to as much again, either way.", "Its levels in HSE06 aren't settled, since not every run finished soundly.", "Counting from the valence-band top, the study from r²SCAN's energies, in the same gap, has (+4/+3) at 0.94 eV; (+3/+2) at 2.04 eV; (+2/+1) at 3.01 eV; (+1/0) at 4.27 eV; (0/−1) at 4.41 eV; (−1/−2) at 5.35 eV.", "These further numbers aren't settled. By HSE06's own states, at +4, +3, +2, +1, 0 and −1, (+4/+3) lies 0.62 eV above the valence-band top, (+3/+2) lies 1.93 eV above the valence-band top, (+2/+1) lies 2.94 eV above the valence-band top, (+1/0) lies 1.48 eV below the conduction-band bottom and (0/−1) lies 1.24 eV below the conduction-band bottom.", "This defect has settled charges or levels only in r²SCAN, so no other functional confirms them.", "Across a series of dopants between the atoms in this crystal, r²SCAN and HSE06 mostly agree on the trend of the levels that both give as values. Among 16 dopants, 75 pairs of those levels have the same charges and lie at least 5% of the gap apart in some functional, and both put 74 of these pairs in the same order. That leaves out any level that one of them doesn't settle, on which they may agree less. On whether a dopant can turn positive, negative, both or neither anywhere in the gap, they agree for 17 of the 17 whose stable charges both give. DD-RSH-CAM has too few of those levels to be compared.", "The remaining notes are on the crystal's structure and ground state.", "The crystal lies 20 meV per atom above another structure of this formula, a measured one (COD 1528988) in space group P2_1/c."]}, "run_times": {"this_property": ["Our DFT code, r²SCAN single point (12 atoms, 96 k-points): 13 s on 4 vCPUs (AMD EPYC).", "Our DFT code, HSE06 single point with band energies (12 atoms, 36 k-points, bands at 10 k-points): 60 s on 16 vCPUs (AMD EPYC).", "Our DFT code, r²SCAN single point with band energies (12 atoms, 128 k-points, bands at 4 k-points): 17 s on 4 vCPUs (AMD EPYC).", "Our DFT code, r²SCAN DFPT Γ-point phonons, permittivity and Born charges with their ground state (12 atoms, 96 k-points, further k-points of its own for the field's response): 32 s on 16 vCPUs (AMD EPYC).", "pydefect, finite-size charge corrections, 64 runs: 1 to 3 s each on 4 vCPUs, summing to 2.4 min.", "Its runs, timed or not, include those on the perfect crystal, and the semilocal search for the defect's structures."]}}